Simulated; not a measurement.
{"formula": "YPt", "space_group": "Pnma", "property": "relaxed structure and ground state", "method": {"name": "vdW-DF-cx", "program": "VASP 6.6.1", "in_general": "The crystal is relaxed with density functional theory in VASP, a plane-wave PAW code, using vdW-DF-cx, a nonlocal van der Waals functional, with spin. DFT starts from a learned potential's guess (PET-MAD or PET-OMat) where that lies near the starting structure, and from the starting structure too where the guess goes far. A few collinear magnetic orders are tried wherever a moment survives, and the relaxation keeps the starting symmetry unless such an order lowers it. All this is at 0 K, for perfectly ordered crystals, without zero-point energy, spin–orbit coupling or a Hubbard U. VASP gives the energies, forces and stresses, and our own optimiser moves the atoms and the cell, with the stress corrected for the finite cutoff."}, "values": {"volume_Å3_per_atom": 21.5, "density_g_per_cm3": 10.97, "formation_energy_eV_per_atom": -1.266, "band_gap_eV": 0.0, "magnetic_order": "none"}, "structure": {"cell": {"a": 6.944, "b": 4.481, "c": 5.528}, "sites": [["Y", "4c", 0.181, 0.25, 0.1388], ["Pt", "4c", 0.0433, 0.25, 0.6536]], "relaxed_in": "vdW-DF-cx", "starting_structure": "a calculated one from the Materials Project", "before_relaxation": {"space_group": "Pnma", "cell": {"a": 7.046, "b": 4.514, "c": 5.552}, "sites": [["Y", "4c", 0.182, 0.25, 0.1396], ["Pt", "4c", 0.0428, 0.25, 0.6529]]}}, "notes_on_the_results": {"notes": ["Relaxed YPt: space group Pnma, 8 atoms in the primitive cell, 21.50 Å³ per atom, 10.97 g/cm³", "Neighbours: Y has 7 Pt at 2.85 to 3.00 Å and 8 Y (6 at 3.68 and 2 at 3.70 Å). Pt has 7 Y at 2.85 to 3.00 Å and 2 Pt at 2.87 Å.", "Formation energy: −1.266 eV per atom, from hcp Y (space group P6_3/mmc) and fcc Pt (space group Fm-3m).", "Magnetism: no moments. No lower state came from starting with parallel or opposed spins.", "Band gap (vdW-DF-cx): none, so it is a metal. The density of states at the Fermi level, averaged over about 0.1 eV, is 0.58 per eV per atom."]}, "run_times": {"this_calculation": ["VASP, vdW-DF-cx single point, 9 runs (8 atoms): from 2.1 min (240 k-points) to 17 min (36 k-points, spin-polarised, light settings) on 16 vCPUs, summing to 41 min.", "The learned potential PET-OMat, finite-difference Hessian to precondition DFT's relaxation, 2 runs (8 atoms): 9 to 10 s each on 4 vCPUs (AMD EPYC).", "VASP, vdW-DF-cx relaxation, 2 runs (8 atoms): 9.2 min (120 k-points, 5 steps) and 15 min (240 k-points, 8 steps) on 16 vCPUs (AMD EPYC).", "VASP, vdW-DF-cx single point with band energies (8 atoms, 240 k-points, bands at 150 k-points): 4.1 min on 16 vCPUs (AMD EPYC).", "Together these used 18 vCPU-hours."]}}